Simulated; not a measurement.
{"formula": "YBiRuO6", "space_group": "P-31c", "property": "plasma frequency and Fermi velocity", "method": {"name": "r²SCAN", "program": "The DFT code and BoltzTraP2 26.3.1", "known_error": "In our tests on 28 metals, its plasma frequencies missed the measured ones by 13% in the median and were mostly too high, most of all in the magnets Fe and FeSn, at 1.7 and 2.6 times the measured."}, "notes": ["BoltzTraP2 interpolated the bands from 112 irreducible k-points. The sums over the Fermi surface are at 300 K, without spin–orbit coupling. The plasma frequency is Drude's, unscreened. All electrons are taken to have one mean free path λ, which isn't calculated. Correlations that make electrons heavier are left out.", "These are the figures of the magnetic order that is given, and can change much with that order.", "The remaining notes are on the crystal's structure and ground state.", "Without a U, r²SCAN can turn an insulating oxide or halide with moments into a metal.", "The magnetic orders were compared without spin–orbit coupling, which is strong on Ru, and can change which is lowest.", "r²SCAN can give a metal moments that are too large, or that the real one lacks, and can choose the wrong order."], "values": {"plasma_frequency_eV": 1.37, "rms_fermi_velocity_1e5_m_per_s": 2.05, "resistivity_times_mean_free_path_1e-16_ohm_m2": 68.6, "lowest_plasma_frequency_eV": 1.17, "highest_plasma_frequency_eV": 1.46, "resistivity_times_mean_free_path_along_best_axis_1e-16_ohm_m2": 66.8, "resistivity_times_mean_free_path_along_worst_axis_1e-16_ohm_m2": 72.5, "spin_polarisation_of_current_percent": 17}, "structure": {"cell": {"a": 5.486, "c": 9.245}, "sites": [["Y", "2c", "1/3", "2/3", 0.25], ["Bi", "2b", 0, 0, 0], ["Ru", "2d", "2/3", "1/3", 0.25], ["O", "12i", 0.0405, 0.3738, 0.6322]], "relaxed_in": "r²SCAN", "starting_structure": "a calculated one from the Alexandria database"}, "ground_state": {"method": "r²SCAN", "program": "dft", "energy_above_hull_meV_per_atom": 112, "magnetic_order": "ferromagnetic"}, "notes_on_the_results": {"notes": ["The plasma frequency is 1.46 eV in the ab plane and 1.17 along c, with a root mean square of 1.37.", "The resistivity times λ is 66.8 × 10⁻¹⁶ Ω m² in the ab plane and 72.5 along c, with a harmonic mean of 68.6.", "The mean plasma frequency is 1.05 eV for the majority spin and 0.89 eV for the minority spin, which add in squares. In these sums the two spins have 0.21 and 0.02 states per eV and atom, with root-mean-square velocities of 1.64 and 4.59 × 10⁵ m/s. With one relaxation time, the current's spin polarisation is 17%, in favour of the majority spin."]}, "run_times": {"this_property": ["r²SCAN single point with band energies, 3 runs (18 atoms, 600 k-points, spin-polarised): from 21 s (bands at 50 k-points) to 49 s (bands at 320 k-points) on 16 vCPUs (AMD EPYC), summing to 1.7 min.", "BoltzTraP2, band interpolation and Boltzmann transport, 2 runs (18 atoms, 9 bands): 3 s (112 irreducible k-points) and 4 s (50 irreducible k-points) on 4 vCPUs (AMD EPYC).", "Together these used 28 vCPU-minutes."]}}